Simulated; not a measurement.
{"material": "amorphous SiO₂/largely crystalline HfO₂ with an oxide layer of V, at 10.9×10¹⁴ cations/cm²", "family": "thinner and thicker dipole layers between amorphous silica and largely crystalline hafnia", "design": {"dopant": "V", "codopant": null, "share": 50, "cations": 12}, "added_cations_1e14_per_cm2": {"V": 10.88}, "method": "Learned potentials made this structure. NEP89 quenched the two films, and PET-MAD relaxed them, and then, with every mass set to 25 u, melted the middle of the stack at 5000 K, held it at 3200 K for 4.5 ps, cooled it to 1400 K in 9 ps and then to 100 K, and relaxed it. r²SCAN at 500 eV (PAW, Γ point, dipole correction) then relaxed it for up to 12 steps, towards 0.12 eV/Å. Atoms tagged 0 stayed where the potentials put them, and those tagged 2 moved as one body. The undoped stacks' and crystalline oxides' values were calculated beforehand in the DFT code, with the same PAW files. A threshold shift is the vacuum step of a blank, which is the same stack with a layer of HfO₂, less this stack's. Each film's order is measured by the strongest Bragg peak of its outermost 12 cations, which is 1 in a perfect crystal. With only that many atoms, even a glass has a sizeable peak by chance. They are mostly atoms that are held during the melt, so either film can be less ordered nearer the layer. A cell counts only if a chain of bonds to oxygen joins the silica to the hafnia. By our own rule, a bond is within 1.25 times the sum of two covalent radii, or 3.1 Å for Ag, Cd, Hg, Tl, Pb, Bi and Po. This test wasn't applied to the blank's cells, or to those of the check against measurements. The blank's layer has as many cations as this one. What HSE06 adds to the blank is taken from a blank with eight.", "check_against_measurements": "At this dose the method failed its check. With La, Al and Y, mean shifts from the blank were 0.37 V off, where predicting no shift gives 0.29, though the three came out in the measured order. From the stack with no layer, which wasn't the check's zero, they were 0.20 V off. The measured values were interpolated or scaled from other doses, and the other elements and quantities are unchecked at this one. No measured shift was compared for V.", "limits": "There is no silicon channel, gate metal or fixed charge, and the layer was put at the interface by hand. The potentials have no explicit long-range electrostatics. PET-MAD's energies favour large dipoles more than r²SCAN's do, so it probably exaggerates differences between layers. The slab's free faces can set its gap. The melt's height is fixed by an assumed volume for each oxide, which the added thickness mostly repeats.", "zero_of_the_shifts": "The blank only adds HfO₂ to HfO₂, which should shift nothing, yet its vacuum step lies 0.41 ± 0.05 V from that of the stack with no layer, for an unknown cause. So the zero of these shifts is unsure by about that much, and those from the blank were mostly more negative than the measured ones.", "threshold_shift_of_all_cells_V": {"mean": -0.652, "standard_error": 0.079, "cells": 111, "mean_from_the_stack_with_no_layer": -0.259}, "r2SCAN": {"vacuum_step_hafnia_less_silica_eV": -1.091, "slab_gap_eV": 1.966, "highest_filled_state_shares": {"O": 0.95, "Si": 0.0, "Hf": 0.05, "V": 0.0}, "lowest_empty_state_shares": {"O": 0.25, "Si": 0.0, "Hf": 0.01, "V": 0.74}, "threshold_shift_V": -0.595, "largest_force_left_eV_per_angstrom": 0.195, "dopants": {"V": {"effective_coordination_number": 3.9, "oxygen_bond_angstrom": 1.716, "share_of_its_oxygens_on_Si": 0.17, "share_of_its_oxygens_on_Hf": 0.49}}, "strongest_Bragg_peak_of_the_outermost": {"Hf": 1.0, "Si": 0.63}, "fewest_bonds_to_cut_to_part_the_films": 4, "Si_O_Si_bridges": 44, "oxygens_on_one_Si": 8, "O_O_bonds": 0}, "structure_from_the_learned_potentials": {"cell_angstrom": [10.5, 10.5, 32.0], "elements": "O O O O O Si O Si O O O O Si O Si O Si O Si O O O O Si O Si Si Si O Si O O O Si O Si Si O Si Si O O Si O O Si O Si O O O O O O O Si Si O O O O Si O O O O O O Si O O Si O Hf O O O O Hf Hf O O Hf O O Hf O O Hf O Hf O O O O O Hf O Hf O O O O O O O Hf O O O Hf Hf Hf O O Hf O Hf Hf O O O Hf Hf Hf O O O O O O Hf Hf Hf O O Hf O O O O O O Hf V V O O V V V O V O O O V V O V V O O V O O O O O O O O O O O O O O O V O O O O O O", "tags": "000101110101011001100000000101101110000000101101110011000101111110111101122221211211221121212222121122221221211221121212221111222112111211111212111111111111111111111111111111111111111111", "positions_angstrom": [[1.98, 3.914, 8.073], [7.871, 2.614, 8.191], [5.545, 5.747, 6.695], [5.455, 8.216, 10.636], [4.013, 0.08, 6.115], [8.22, 0.686, 13.541], [3.607, 5.444, 10.485], [0.498, 5.213, 11.915], [9.98, 6.447, 5.313], [8.314, 2.284, 13.61], [4.756, 4.007, 8.463], [5.329, 9.724, 18.197], [0.583, 4.335, 8.803], [7.062, 9.984, 9.686], [4.211, 8.666, 11.563], [0.914, 9.46, 9.053], [7.845, 2.907, 6.576], [10.354, 6.68, 12.106], [2.211, 10.273, 9.64], [8.814, 4.104, 6.055], [8.344, 1.584, 5.741], [6.611, 7.559, 8.372], [1.002, 4.284, 5.66], [5.262, 9.753, 6.731], [1.362, 9.98, 6.539], [8.335, 0.04, 6.263], [10.143, 5.045, 6.154], [8.414, 10.17, 10.541], [5.351, 8.254, 6.108], [7.536, 4.651, 11.044], [9.161, 8.741, 10.366], [2.798, 0.661, 8.367], [10.081, 4.183, 12.767], [5.251, 0.401, 13.707], [1.95, 5.393, 12.575], [9.176, 7.733, 5.952], [5.084, 4.227, 6.893], [10.095, 8.07, 7.248], [2.203, 3.553, 6.485], [0.196, 9.522, 7.604], [6.27, 3.27, 6.325], [4.989, 9.603, 8.318], [4.109, 3.028, 12.476], [9.394, 0.018, 7.518], [9.193, 0.914, 9.919], [4.67, 4.299, 10.018], [2.123, 1.965, 6.18], [3.436, 5.748, 12.086], [5.037, 1.931, 13.208], [6.096, 4.886, 10.434], [6.756, 10.362, 6.602], [8.835, 9.25, 5.334], [7.838, 7.649, 12.506], [4.62, 9.838, 12.635], [10.26, 2.956, 8.976], [2.582, 0.539, 6.767], [6.294, 7.138, 6.825], [3.117, 9.199, 10.478], [7.734, 7.048, 6.144], [4.337, 4.604, 12.868], [8.184, 3.232, 10.632], [8.657, 3.869, 13.542], [7.507, 4.608, 12.65], [4.866, 6.985, 17.932], [1.841, 0.819, 10.818], [10.331, 5.324, 7.756], [2.563, 2.635, 12.822], [0.712, 4.898, 10.32], [8.857, 2.396, 9.44], [4.352, 2.939, 10.863], [3.7, 4.014, 6.077], [6.046, 8.809, 9.265], [7.116, 3.814, 19.71], [1.74, 7.336, 25.159], [5.237, 0.653, 26.687], [10.489, 0.967, 24.86], [5.236, 3.46, 26.624], [8.849, 9.973, 22.47], [8.74, 2.086, 25.154], [8.896, 2.777, 19.71], [4.987, 7.581, 23.026], [1.737, 0.654, 26.682], [3.727, 2.938, 22.265], [3.496, 1.051, 21.335], [5.241, 8.713, 26.633], [5.24, 7.337, 25.163], [1.753, 0.112, 13.918], [5.605, 10.062, 22.462], [3.49, 10.002, 26.258], [1.767, 7.394, 22.867], [10.491, 10.004, 26.256], [6.785, 0.21, 14.114], [3.489, 0.968, 24.866], [8.74, 5.901, 26.684], [5.235, 5.9, 26.686], [6.993, 8.745, 24.681], [10.319, 8.678, 22.469], [10.489, 6.22, 24.864], [3.873, 0.169, 19.355], [6.576, 7.98, 20.547], [1.738, 5.9, 26.68], [3.489, 6.22, 24.864], [1.736, 3.46, 26.619], [6.989, 6.221, 24.871], [8.494, 8.978, 18.837], [3.483, 3.49, 24.669], [10.487, 4.749, 26.249], [1.864, 0.814, 19.215], [10.489, 8.74, 24.678], [7.484, 1.645, 20.89], [7.265, 0.606, 22.547], [3.485, 4.75, 26.25], [5.238, 2.086, 25.157], [3.318, 5.016, 22.422], [10.314, 1.919, 21.062], [6.99, 10.003, 26.262], [5.512, 2.251, 23.054], [1.738, 2.085, 25.151], [6.878, 7.37, 22.355], [1.742, 8.711, 26.628], [8.738, 3.462, 26.623], [10.484, 3.491, 24.666], [10.272, 3.259, 22.563], [3.832, 9.219, 22.505], [6.652, 8.02, 18.622], [8.803, 7.405, 23.093], [6.987, 3.494, 24.671], [6.989, 0.971, 24.873], [8.741, 8.712, 26.636], [0.236, 3.852, 19.232], [5.124, 3.501, 20.988], [6.987, 4.751, 26.255], [6.911, 3.608, 21.952], [1.448, 0.797, 21.276], [2.545, 3.36, 20.416], [8.744, 0.654, 26.684], [7.522, 5.022, 16.622], [1.683, 2.295, 22.877], [3.596, 9.098, 20.539], [9.731, 7.397, 20.724], [1.65, 9.889, 22.651], [3.498, 8.744, 24.677], [8.531, 2.273, 23.135], [8.74, 7.34, 25.164], [2.027, 5.931, 21.934], [5.081, 7.117, 16.295], [6.183, 8.403, 16.313], [2.115, 4.455, 17.759], [8.903, 7.321, 11.388], [2.688, 4.64, 19.326], [0.33, 9.56, 14.173], [4.932, 1.886, 18.938], [0.593, 0.948, 17.875], [0.587, 8.053, 15.14], [8.894, 4.043, 21.343], [9.369, 10.491, 14.493], [0.225, 3.959, 17.548], [9.963, 8.442, 19.458], [0.286, 5.422, 16.44], [4.393, 9.676, 16.532], [1.566, 1.225, 12.504], [0.711, 2.438, 16.857], [9.58, 1.163, 18.585], [5.564, 3.458, 18.974], [0.661, 5.052, 22.259], [6.682, 5.488, 22.215], [8.948, 3.764, 17.644], [5.856, 5.751, 15.634], [6.173, 3.668, 17.387], [0.059, 1.649, 12.524], [0.118, 9.103, 12.685], [3.695, 8.217, 15.85], [2.152, 6.125, 20.172], [4.547, 0.235, 15.177], [4.358, 4.782, 19.011], [8.407, 5.899, 10.459], [3.143, 10.363, 17.353], [0.283, 9.62, 20.474], [0.245, 7.643, 18.074], [10.363, 7.093, 16.413], [0.474, 10.192, 16.908], [7.444, 6.313, 18.13], [3.758, 7.32, 12.371], [8.775, 7.027, 16.129], [8.177, 0.054, 12.069], [8.552, 4.451, 15.016]]}, "structure_after_r2SCAN": {"cell_angstrom": [10.5, 10.5, 32.0], "elements": "O O O O O Si O Si O O O O Si O Si O Si O Si O O O O Si O Si Si Si O Si O O O Si O Si Si O Si Si O O Si O O Si O Si O O O O O O O Si Si O O O O Si O O O O O O Si O O Si O Hf O O O O Hf Hf O O Hf O O Hf O O Hf O Hf O O O O O Hf O Hf O O O O O O O Hf O O O Hf Hf Hf O O Hf O Hf Hf O O O Hf Hf Hf O O O O O O Hf Hf Hf O O Hf O O O O O O Hf V V O O V V V O V O O O V V O V V O O V O O O O O O O O O O O O O O O V O O O O O O", "tags": "000101110101011001100000000101101110000000101101110011000101111110111101122221211211221121212222121122221221211221121212221111222112111211111212111111111111111111111111111111111111111111", "positions_angstrom": [[1.98, 3.914, 8.073], [7.871, 2.614, 8.191], [5.545, 5.747, 6.695], [5.443, 8.238, 10.65], [4.013, 0.08, 6.115], [8.108, 0.877, 13.569], [3.616, 5.449, 10.503], [0.508, 5.318, 11.895], [9.98, 6.447, 5.313], [8.223, 2.477, 13.556], [4.756, 4.007, 8.463], [5.016, 9.815, 18.173], [0.583, 4.335, 8.803], [7.01, 10.024, 9.688], [4.211, 8.709, 11.587], [0.914, 9.46, 9.053], [7.845, 2.907, 6.576], [10.635, 6.884, 11.948], [2.187, 10.301, 9.64], [8.814, 4.104, 6.055], [8.344, 1.584, 5.741], [6.611, 7.559, 8.372], [1.002, 4.284, 5.66], [5.262, 9.753, 6.731], [1.362, 9.98, 6.539], [8.335, 0.04, 6.263], [10.143, 5.045, 6.154], [8.296, 10.305, 10.602], [5.351, 8.254, 6.108], [7.534, 4.9, 10.988], [9.128, 8.928, 10.472], [2.798, 0.661, 8.367], [9.93, 4.506, 12.806], [5.214, 0.453, 13.762], [1.959, 5.35, 12.59], [9.176, 7.733, 5.952], [5.084, 4.227, 6.893], [10.095, 8.07, 7.248], [2.203, 3.553, 6.485], [0.196, 9.522, 7.604], [6.27, 3.27, 6.325], [4.989, 9.603, 8.318], [4.211, 3.1, 12.451], [9.394, 0.018, 7.518], [9.08, 1.049, 10.011], [4.757, 4.401, 9.994], [2.123, 1.965, 6.18], [3.431, 5.773, 12.102], [5.043, 1.979, 13.242], [6.151, 5.145, 10.249], [6.756, 10.362, 6.602], [8.835, 9.25, 5.334], [8.134, 7.73, 12.792], [4.663, 9.856, 12.68], [10.26, 2.956, 8.976], [2.582, 0.539, 6.767], [6.294, 7.138, 6.825], [3.123, 9.299, 10.528], [7.734, 7.048, 6.144], [4.372, 4.67, 12.887], [8.226, 3.506, 10.565], [8.491, 4.081, 13.504], [7.336, 4.755, 12.576], [4.743, 6.969, 17.895], [1.706, 0.86, 10.76], [10.331, 5.324, 7.756], [2.646, 2.707, 12.639], [0.694, 4.897, 10.325], [8.828, 2.516, 9.462], [4.625, 3.041, 10.883], [3.7, 4.014, 6.077], [6.04, 8.811, 9.266], [6.687, 4.074, 19.615], [1.332, 7.655, 25.076], [4.83, 0.972, 26.603], [10.082, 1.286, 24.777], [4.828, 3.78, 26.541], [8.472, 10.309, 22.43], [8.333, 2.405, 25.071], [8.496, 3.004, 19.633], [4.578, 7.888, 22.936], [1.33, 0.973, 26.598], [3.318, 3.211, 22.191], [3.14, 1.286, 21.296], [4.833, 9.033, 26.549], [4.833, 7.656, 25.08], [1.658, 0.33, 13.838], [5.26, 10.281, 22.258], [3.083, 10.321, 26.175], [1.409, 7.705, 22.775], [10.083, 10.323, 26.173], [6.737, 0.352, 14.259], [3.081, 1.287, 24.783], [8.332, 6.22, 26.601], [4.827, 6.219, 26.603], [6.586, 9.064, 24.598], [9.933, 9.008, 22.423], [10.081, 6.539, 24.781], [3.516, 0.318, 19.292], [6.297, 8.038, 20.358], [1.33, 6.219, 26.596], [3.081, 6.54, 24.781], [1.328, 3.78, 26.536], [6.581, 6.54, 24.788], [8.261, 9.182, 18.804], [3.075, 3.809, 24.586], [10.079, 5.069, 26.165], [1.547, 1.072, 19.106], [10.081, 9.06, 24.595], [7.109, 1.903, 20.794], [6.857, 0.896, 22.475], [3.078, 5.069, 26.167], [4.83, 2.405, 25.074], [2.909, 5.303, 22.325], [9.947, 2.255, 20.97], [6.583, 10.322, 26.179], [5.112, 2.527, 22.966], [1.33, 2.404, 25.067], [6.456, 7.661, 22.248], [1.335, 9.031, 26.544], [8.33, 3.781, 26.54], [10.076, 3.81, 24.582], [9.862, 3.574, 22.475], [3.414, 9.526, 22.437], [6.506, 8.181, 18.445], [8.384, 7.735, 22.992], [6.58, 3.814, 24.588], [6.582, 1.29, 24.789], [8.333, 9.032, 26.553], [-0.183, 4.272, 19.172], [4.694, 3.793, 20.904], [6.58, 5.07, 26.172], [6.513, 3.909, 21.86], [1.088, 1.142, 21.182], [2.044, 3.518, 20.366], [8.336, 0.974, 26.6], [7.139, 5.018, 16.562], [1.285, 2.607, 22.81], [3.142, 9.299, 20.489], [9.585, 7.677, 20.699], [1.263, 10.229, 22.584], [3.09, 9.063, 24.593], [8.121, 2.596, 23.046], [8.333, 7.659, 25.081], [1.628, 6.229, 21.841], [4.838, 7.19, 16.259], [5.889, 8.539, 16.256], [1.635, 4.77, 17.611], [9.074, 7.536, 11.539], [2.134, 4.808, 19.246], [0.262, 9.778, 14.161], [4.603, 2.023, 18.95], [0.278, 1.272, 17.755], [0.658, 8.308, 15.133], [8.481, 4.328, 21.238], [9.335, 10.763, 14.452], [-0.215, 4.322, 17.48], [9.76, 8.756, 19.443], [-0.41, 5.836, 16.561], [4.128, 9.756, 16.53], [1.504, 1.41, 12.406], [0.306, 2.772, 16.773], [9.283, 1.392, 18.521], [5.117, 3.634, 18.946], [0.256, 5.367, 22.208], [6.272, 5.768, 22.176], [8.508, 3.828, 17.621], [5.552, 5.863, 15.481], [5.686, 3.809, 17.329], [0.054, 2.007, 12.433], [-0.02, 9.25, 12.698], [3.422, 8.277, 15.896], [1.734, 6.333, 20.065], [4.397, 0.288, 15.171], [3.799, 4.857, 18.886], [8.463, 6.17, 10.592], [2.855, 10.481, 17.305], [-0.116, 10.008, 20.46], [0.217, 8.116, 18.102], [10.217, 7.628, 16.457], [0.234, 10.512, 16.774], [7.35, 6.531, 17.758], [3.721, 7.356, 12.366], [8.758, 8.158, 16.197], [7.969, 0.208, 12.114], [8.265, 4.657, 14.974]]}, "notes_on_the_results": {"note": "This is one small cell. Its step scatters from cell to cell by 0.6 to 1.2 V, depending on the layer, so only the mean of many is a prediction. A state's shares are as the DFT code divides it among the atoms, and another division would give other shares. In 27 of the 111 cells in the mean, cutting 3 bonds or fewer would part the two films. The other 84 have a mean shift of −0.61 ± 0.08 V."}, "run_times": ["melt and quench of 2 cells with the learned potential PET-MAD, 64 runs (186 atoms): 2,496 to 8,073 s each on 4 vCPUs (AMD EPYC, Intel Xeon).", "r²SCAN relaxation, 127 runs (186 atoms): 136 to 1,476 s each on 16 vCPUs (AMD EPYC, Intel Xeon).", "HSE06 single point, 4 runs (186 atoms): 783 to 1,793 s each on 16 vCPUs (AMD EPYC, Intel Xeon)."]}